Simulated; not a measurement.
{"formula": "Fe4Pt5Ga", "space_group": "P4/mmm", "property": "magnetic ground state among collinear orders", "method": {"name": "r²SCAN", "program": "dft", "known_error": "On metals of V to Ni other than oxides and halides in our tests, it told rightly whether a magnet has a net moment or is an antiferromagnet in 82 of 96, made strong magnets' net moments 14% too large on average, and gave moments to 13 of 22 that have no magnetic order. Its competing phases and elements may have used any of our builds. Put on one zero, their energies agreed within 0.13 meV per atom in nine of ten, but about one magnetic run in fifty ended in another state."}, "notes": ["The moments are spins alone, and a site's is that within a sphere whose radius is about 0.4 of its atom's shortest bond.", "A label such as Fe1 counts that element's sites, in the structure's order.", "The values with spin–orbit coupling rest on a further run, with no atom moved and the spins started along c. All the others leave it out.", "r²SCAN puts the magnetic metals Cr, Fe and Co too low in energy beside many of their compounds, so one that has been made can seem unstable, most of all where that element is among its competing phases.", "Plain r²SCAN's moments in the antiferromagnetic metals that we tested were about right where the measured ones are large, but 1 to 2 μB too high where those are about 2 μB or less. Plain r²SCAN also gives moments, small or large, to many metals that have no magnetic order."], "caution": "Some of these results are doubtful; see the notes after them.", "structure": {"cell": {"a": 2.758, "c": 18.483}, "sites": [["Fe", "2g", 0, 0, 0.0998], ["Fe", "2g", 0, 0, 0.2989], ["Pt", "1c", 0.5, 0.5, 0], ["Pt", "2h", 0.5, 0.5, 0.1996], ["Pt", "2h", 0.5, 0.5, 0.4016], ["Ga", "1b", 0, 0, 0.5]], "relaxed_in": "r²SCAN", "starting_structure": "a calculated one from the Alexandria database"}, "values": {"magnetic_order": "antiferromagnetic", "kind_of_order_is_decided_in_this_method": true, "net_moment_μB_per_formula_unit": 0.0, "site_moments_μB": {"Fe1": [3.3, -3.3], "Fe2": [3.3, -3.3], "Pt1": [0.41, -0.41], "Pt2": [0.43, -0.43], "Pt3": [0.21, -0.21]}, "with_spin_orbit": {"sizes_of_spin_moments_μB": {"Fe": 3.29, "Pt": {"from": 0.21, "to": 0.42}}}, "without_it_on_the_same_k_points": {"sizes_of_spin_moments_μB": {"Fe": 3.3, "Pt": {"from": 0.21, "to": 0.43}}}, "list_of_orders": [{"order": "the ground state's order (spins opposed in none of the Fe1–Fe1 pairs at 2.76 Å, none of the Fe1–Fe2 pairs at 3.68 Å, none of the Fe1–Fe1 pairs at 3.69 Å and all of the Fe2–Fe2 pairs at 7.43 Å)", "energy_meV_per_magnetic_atom": -0.3}, {"order": "parallel spins", "energy_meV_per_magnetic_atom": 0}, {"order": "spins opposed in none of the Fe1–Fe1 pairs at 2.76 Å, none of the Fe1–Fe2 pairs at 3.68 Å, all of the Fe1–Fe1 pairs at 3.69 Å and all of the Fe2–Fe2 pairs at 7.43 Å", "energy_meV_per_magnetic_atom": 12.8}, {"order": "spins opposed in all of the Fe1–Fe1 pairs at 2.76 Å, all of the Fe1–Fe2 pairs at 3.68 Å, all of the Fe1–Fe1 pairs at 3.69 Å and none of the Fe2–Fe2 pairs at 7.43 Å", "energy_meV_per_magnetic_atom": 116}]}, "ground_state": {"method": "r²SCAN", "program": "dft", "energy_above_hull_meV_per_atom": 30}, "notes_on_the_results": {"notes": ["By their coarse meshes of k-points, the list's energies can be several meV off.", "Spins are parallel out to 7.37 Å, and opposed in all of the Fe2–Fe2 pairs at 7.43 Å and in none of the Fe1–Fe1 pairs at 7.80 Å.", "This is the lowest state found from 29 collinear starts. The list's distances and energies, per Fe, are from rougher runs with fewer k-points, on the structure relaxed from parallel spins. With the full k-points, and relaxed only where that promised a gain, this state lies 4.5 meV per Fe below parallel spins. Relaxing this order promised next to no gain, so its structure is the one to which the parallel start relaxed. The list leaves out further states, from +15.4 up."]}}